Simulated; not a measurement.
{"formula": "Ba3AlP3", "space_group": "Cmce", "property": "relaxed structure and formation energy", "method": {"name": "r²SCAN+rVV10", "program": "dft", "known_error": "On compounds with a large volume per atom in our tests, it missed measured formation enthalpies by 0.06 eV per atom and volumes by 1.7% on average. Its competing phases and elements may have used any of our builds. Put on one zero, their energies agreed within 0.13 meV per atom in nine of ten, but about one magnetic run in fifty ended in another state."}, "notes": ["A learned potential took the relaxation's first steps, and DFT finished it. No distortion of lower symmetry was looked for, except any that an order of spins or orbitals brings, so the crystal may be unstable against one.", "The hull is built from a list of measured and predicted phases of these elements, in the same method. Most of those were relaxed by a learned potential and then loosely by DFT, which in a few left the potential's cell as it was.", "A label such as Ba1 counts that element's sites, in the structure's order.", "The formation energy is relative to bcc Ba, fcc Al and black P (measured enthalpies usually start from red P or else from white P, which lies higher).", "Our list of phases has no other structure of this formula, so none was compared."], "caution": "Some of these results are doubtful; see the notes after them.", "structure": {"cell": {"a": 19.324, "b": 6.753, "c": 12.98}, "sites": [["Ba", "8f", 0, 0.1619, 0.1561], ["Ba", "16g", 0.1759, 0.1831, 0.8699], ["Al", "8d", 0.4183, 0, 0], ["P", "8f", 0, 0.2032, 0.4081], ["P", "16g", 0.155, 0.1849, 0.6172]], "relaxed_in": "r²SCAN+rVV10", "before_relaxation": {"source": "a measured one from the Crystallography Open Database", "space_group": "Cmce", "cell": {"a": 19.357, "b": 6.743, "c": 12.971}, "sites": [["Ba", "8f", 0, 0.1639, 0.1553], ["Ba", "16g", 0.176, 0.1841, 0.8698], ["Al", "8d", 0.4178, 0, 0], ["P", "8f", 0, 0.202, 0.407], ["P", "16g", 0.1553, 0.186, 0.617]]}}, "values": {"formation_energy_eV_per_atom": -1.251, "energy_above_hull_meV_per_atom": 0, "cohesive_energy_eV_per_atom": 4.26, "band_gap_eV": 0.91, "gap_is_direct": false, "least_direct_gap_eV": 0.95, "density_g_per_cm3": 4.17, "volume_Å3_per_atom": 30.25, "magnetic_order": "none", "dimensions_of_bonding": 3, "is_polar": false, "nearest_neighbours_Å": {"Al–P": 2.41, "Ba–P": 3.21}, "neighbours": {"Ba1": "5 P (3 at 3.21, 1 at 3.28 and 1 at 3.35 Å) [distorted BaP₅ square pyramid; 1 more P at 3.75 Å]", "Ba2": "6 P at 3.27 to 3.52 Å and 1 Al at 3.28 Å [BaP₆ octahedron, angles 70 to 102°]", "Al": "4 P (2 at 2.41 and 2 at 2.42 Å) [AlP₄ tetrahedron, angles 98 to 114°]", "P1": "2 Al at 2.41 Å (82° apart) and 5 Ba at 3.21 to 3.52 Å", "P2": "1 Al at 2.42 Å and 6 Ba at 3.21 to 3.42 Å"}, "shortest_distances_of_other_pairs_Å": {"Al–Al": 3.16}, "lowest_mixture_of_other_formulas": [{"formula": "Ba3Al2P4", "space_group": "Pnma", "share_of_atoms": 0.643, "formation_energy_eV_per_atom": -1.192, "structure_is_from": "the Materials Project"}, {"formula": "Ba3P2", "space_group": "I-42d", "share_of_atoms": 0.357, "formation_energy_eV_per_atom": -1.259, "structure_is_from": "the Materials Project"}], "energy_above_that_mixture_meV_per_atom": -35}, "measured": ["Measured at 200 K: a = 19.357 Å, b = 6.743 Å and c = 12.971 Å (Stoyko et al., Crystals, 2015; COD 1540504). The relaxed volume is 0.1% larger. In the measured cell, the relaxed fractional coordinates put every atom within 0.02 Å of its measured place.", "Measured: volume 30.23 Å³/atom (200 K, diffraction)."], "notes_on_the_results": {"notes": ["Through its 5 P, Ba1 shares edges with 7 Ba and 2 Al, and corners with 8 Ba (Ba–P–Ba 80 to 169°) and 4 Al. Through its 6 P, Ba2 shares a face with 1 Al, edges with 11 Ba, and corners with 7 Ba (Ba–P–Ba 115 to 165°) and 4 Al. Through its 4 P, Al shares faces with 2 Ba, edges with 2 Ba and 1 Al, and corners with 12 Ba.", "The relaxed crystal is itself among the listed phases, one from the Materials Project, and the Materials Project or the COD lists a sample in its space group.", "No moments survive from a start with parallel spins.", "The band gap is indirect, from the zone-boundary point k = (1, 0, 0) to Γ. The least direct gap lies at Γ. Here k is in the reciprocal axes of the conventional cell.", "At its size, the gap in r²SCAN+rVV10 is typically 20 to 40% too narrow, by our tests, and can be under half the real one."]}, "run_times": {"relaxation_and_ground_state": ["r²SCAN+rVV10 single point, 2 runs (28 atoms): 13 s (12 k-points, spin-polarised) and 16 s (48 k-points) on 16 vCPUs (AMD EPYC).", "r²SCAN+rVV10 relaxation (28 atoms, 24 k-points, 5 steps): 16 s on 16 vCPUs (AMD EPYC).", "r²SCAN+rVV10 single point with band energies, 2 runs (28 atoms, 45 k-points): 11 s (bands at 8 k-points) and 26 s (bands at 49 k-points) on 16 vCPUs (AMD EPYC).", "Together these used 22 vCPU-minutes."]}}